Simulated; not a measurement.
{"formula": "C17H15CuNO4", "space_group": "P-1", "property": "Bader charges", "method": {"name": "r²SCAN+rVV10, with Bader's analysis of the density", "program": "our DFT code", "known_error": "In our tests on over 100 crystals, our DFT code's and VASP's mean charges of an element differed by 0.01 e in the median, and by about 0.3 e at most, in perchlorates, where our DFT code's match a calculation with all the electrons."}, "notes": ["Sites are numbered by element in the order of the structure's list, and are given only where an element's atoms differ by 0.05 e or more.", "A Bader charge is not an oxidation state: in a salt it's usually smaller, and in an alloy it also counts how the atoms share the space.", "Our own script averages the atoms' charges, and gives any maximum of the density on a bond between two like atoms of a non-metal or metalloid to those atoms.", "The remaining notes are on the crystal's structure and ground state.", "r²SCAN binds monovalent Cu in oxides too weakly against divalent Cu and the metal, by about 0.1 eV for each Cu atom in our test against measurement. So it makes Cu₂O unstable against CuO and Cu, though the real one is stable.", "Without a U, the gap in r²SCAN+rVV10 of a compound with moments on an open d shell can be several times too narrow.", "r²SCAN+rVV10 can choose the wrong magnetic order, or give one to a crystal that really has none."], "structure": {"cell": {"a": 7.85, "b": 8.444, "c": 11.784, "alpha": 74.2, "beta": 74.71, "gamma": 82.29}, "sites": [["N", "2i", 0.1429, 0.0232, 0.1894], ["H", "2i", -0.0111, 0.5387, 0.1647], ["H", "2i", -0.0015, 0.7463, 0.2772], ["H", "2i", 0.13, 0.4506, 0.5717], ["H", "2i", 0.119, 0.5982, 0.942], ["H", "2i", 0.2144, 0.2464, 0.1896], ["H", "2i", 0.3427, 0.5238, 0.5181], ["H", "2i", 0.2703, 0.8504, 0.8359], ["H", "2i", 0.2365, 0.4928, 0.6751], ["H", "2i", 0.3861, 0.4333, 0.0186], ["H", "2i", 0.4367, 0.044, 0.7612], ["H", "2i", 0.4377, 0.3344, 0.4048], ["H", "2i", 0.4084, 0.7028, 0.3194], ["H", "2i", 0.4379, 0.5009, 0.1955], ["H", "2i", 0.509, 0.7972, 0.4616], ["H", "2i", 0.4337, 0.8504, 0.6046], ["Cu", "2i", 0.0389, 0.998, 0.3861], ["C", "2i", 0.0537, 0.6522, 0.118], ["C", "2i", 0.0599, 0.7655, 0.1814], ["C", "2i", 0.1366, 0.7073, 0.5558], ["C", "2i", 0.1288, 0.6847, 0.9927], ["C", "2i", 0.1451, 0.9121, 0.1219], ["C", "2i", 0.2168, 0.5329, 0.5835], ["C", "2i", 0.2154, 0.8264, 0.9331], ["C", "2i", 0.2203, 0.1602, 0.1347], ["C", "2i", 0.2287, 0.9419, 0.9961], ["C", "2i", 0.2895, 0.1226, 0.477], ["C", "2i", 0.313, 0.2014, 0.0108], ["C", "2i", 0.3214, 0.0899, 0.9389], ["C", "2i", 0.3979, 0.3497, 0.9612], ["C", "2i", 0.4217, 0.1288, 0.8181], ["C", "2i", 0.4577, 0.2061, 0.4538], ["C", "2i", 0.4937, 0.3861, 0.8426], ["C", "2i", 0.5073, 0.2733, 0.7718], ["O", "2i", 0.0757, 0.7751, 0.6426], ["O", "2i", 0.1363, 0.7719, 0.4456], ["O", "2i", 0.192, 0.0936, 0.5835], ["O", "2i", 0.2583, 0.0897, 0.3865]], "relaxed_in": "r²SCAN+rVV10", "starting_structure": "a measured one from the Crystallography Open Database"}, "values": {"mean_charges_e": {"N": -1.32, "H": 0.06, "Cu": 1.19, "C": 0.24, "O": -1.22}, "charges_of_unlike_sites_e": {"H1": 0.05, "H2": 0.09, "H3": 0.06, "H4": 0.05, "H5": 0.08, "H6": 0.03, "H7": 0.06, "H8": 0.05, "H9": 0.06, "H10": 0.07, "H11": 0.04, "H12": 0.08, "H13": 0.04, "H14": 0.05, "H15": 0.07, "C1": -0.04, "C2": -0.02, "C3": 1.69, "C4": -0.03, "C5": 0.45, "C6": -0.03, "C7": -0.02, "C8": 0.65, "C9": 0.0, "C10": 1.7, "C11": -0.01, "C12": -0.01, "C13": -0.04, "C14": -0.02, "C15": -0.04, "C16": -0.03, "C17": -0.04}, "mean_basin_volumes_Å3": {"N": 13.3, "H": 6.6, "Cu": 9.3, "C": 9.8, "O": 15.6}}, "ground_state": {"method": "r²SCAN+rVV10", "program": "our DFT code", "energy_above_hull_meV_per_atom": 166, "magnetic_order": "antiferromagnetic"}, "notes_on_the_results": {"notes": ["The basins leave out 3% of the cell, where the density is under 0.001 electrons per bohr³.", "The remaining notes are on the crystal's structure and ground state.", "Its volume ends 7% smaller than in the measured structure from which it began. The calculation leaves out thermal and zero-point expansion."]}, "run_times": {"this_property": ["Our DFT code, r²SCAN+rVV10 single point with Bader charges (76 atoms, 72 k-points, spin-polarised): 5.7 min on 16 vCPUs (Intel Xeon)."]}}